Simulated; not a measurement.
{"material": "amorphous La oxynitride with 13% N", "nominal_atomic_percent": {"La": 41.52, "N": 7.6, "O": 50.88}, "how_its_cells_were_made": "The learned potential PET-MAD-S 1.6 cooled 6 melts of about 100 atoms (starting temperature 3800 to 4100 K) at 83 to 250 K/ps, with its pressure corrected to DFT's, to 45% of their starting temperature, and then to 300 K in a few ps. VASP, in r²SCAN+rVV10 without spin, then relaxed each glass's atoms and volume at 0 K. Springs kept the hot anions from pairing. So fast a quench leaves more disorder than a real glass has, and the composition may really crystallise or unmix.", "cell": "Number 5 of 6. One cell's values scatter about the glass's.", "atoms_in_the_cell": {"La": 41, "N": 7, "O": 51}, "structure": {"method": "A learned potential's quench, last relaxed in r²SCAN+rVV10 by our DFT code.", "cubic_cell_side_angstrom": 12.144, "positions_angstrom": {"La": [[8.94, 2.25, 2.09], [5.54, 8.81, 8.07], [2.28, 4.1, 11.4], [11.96, 4.01, 2.12], [4.05, 7.26, 11.14], [8.7, 10.62, 4.62], [2.59, 5.79, 3.32], [4.92, 11.47, 5.14], [3.53, 5.12, 7.96], [0.07, 7.03, 0.04], [7.52, 8.93, 1.56], [2.69, 8.03, 5.9], [10.42, 4.1, 9.34], [7.5, 11.84, 7.79], [2.72, 10.95, 8.17], [11.07, 11.28, 8.46], [10.78, 1.5, 5.37], [6.97, 5.5, 8.22], [6.09, 3.11, 5.04], [8.79, 5.61, 0.02], [5.99, 3.29, 11.03], [6.28, 7.7, 4.8], [11.94, 1.42, 11.45], [8.42, 0.47, 11.07], [2.63, 2.38, 4.87], [5.62, 5.26, 2.2], [2.95, 9.08, 2.36], [6.0, 0.35, 1.94], [9.27, 8.54, 10.05], [2.41, 0.74, 2.03], [9.47, 7.54, 6.59], [0.08, 4.94, 6.13], [8.99, 5.46, 3.78], [1.09, 11.05, 5.15], [1.41, 10.18, 11.38], [4.8, 1.74, 8.16], [0.36, 7.57, 8.65], [11.09, 11.32, 2.1], [4.94, 11.03, 11.05], [1.07, 2.05, 8.3], [11.27, 8.09, 3.29]], "N": [[0.38, 3.4, 10.13], [4.59, 7.29, 3.15], [2.93, 11.02, 3.6], [1.05, 11.93, 9.78], [3.81, 3.27, 9.69], [7.89, 4.46, 10.16], [1.69, 6.38, 7.12]], "O": [[1.94, 6.56, 10.59], [1.19, 4.11, 4.1], [4.22, 4.19, 4.02], [7.79, 7.71, 8.31], [9.47, 11.96, 6.54], [4.88, 7.11, 6.54], [3.22, 0.63, 6.57], [0.62, 8.92, 1.36], [1.32, 2.59, 0.91], [10.14, 3.58, 0.68], [6.32, 1.09, 6.25], [10.05, 0.61, 0.62], [6.81, 10.97, 0.21], [8.65, 8.24, 4.37], [11.24, 10.26, 4.32], [11.27, 3.05, 7.22], [0.85, 11.82, 0.76], [5.46, 3.84, 7.18], [1.46, 7.82, 3.91], [0.65, 0.95, 3.91], [11.79, 8.99, 10.6], [1.23, 9.44, 7.22], [4.0, 9.81, 6.48], [9.61, 9.59, 1.98], [4.2, 0.34, 0.54], [7.53, 6.49, 2.17], [6.57, 1.28, 9.74], [7.31, 3.75, 3.15], [10.28, 3.41, 3.82], [7.65, 5.77, 5.72], [9.48, 0.46, 3.53], [10.28, 1.14, 9.76], [6.6, 10.63, 3.34], [4.68, 5.06, 0.12], [2.22, 3.44, 6.79], [6.92, 10.02, 6.3], [4.73, 1.39, 3.74], [10.56, 8.96, 7.98], [3.77, 9.35, 0.19], [7.88, 7.82, 11.73], [10.81, 5.99, 7.85], [10.45, 6.34, 10.79], [7.11, 1.92, 0.57], [10.84, 6.43, 4.92], [5.2, 11.3, 8.64], [1.52, 5.55, 1.3], [10.71, 6.23, 1.81], [5.13, 6.57, 9.27], [3.62, 9.27, 9.64], [0.2, 0.32, 6.81], [8.72, 10.79, 9.58]]}}, "density": {"method": "The volume that VASP's r²SCAN+rVV10 gave after the learned potential's quench.", "known_error": "It was 4% from the measured density (root mean square) in 45 oxide glasses and dense films.", "g_per_cm3": 6.13}, "thermal_conductivity": {"method": "Calculated by the harmonic theory of Allen and Feldman, in r²SCAN+rVV10 without spin, by our plane-wave PAW DFT code. That relaxed the cell's atoms again at its volume, to 0.003 eV/Å, and found its force constants by perturbation theory, at 500 eV and Γ. They were interpolated to 4×4×4 wavevectors, with the long-ranged forces of the Born charges. A mode's diffusivity sums its couplings to the others by the heat flux, and we gave that sum's delta function a Gaussian's standard deviation of 0.75 meV, which is four spacings of the lower half of the modes. The modes have Bose–Einstein statistics, and the structure is frozen at every temperature. Anharmonicity, the long free paths of sound waves, any electrons' heat and a film's interfaces are left out.", "known_error": "It usually reads low, and it failed its check on films. For about 55 bulk oxide glasses at room temperature, it gave a median 0.8 of the measured value, and 0.65 to 1.1 for eight in ten. About a quarter of those were measured as diffusivities, which we multiplied by our own heat capacities. For 19 oxide and nitride films the median was 0.8 too, but that range was 0.5 to 1.6, and it predicted the changes between one laboratory's films no better than assuming none. In–Zn and In–Ga–Zn oxides read 0.45 to 0.75, and no oxide of Hf or Zr could be checked. Other temperatures are nearly unchecked, and the cold values can be much lower still, as Si₃N₄'s was at 100 K.", "at_300_k_w_per_m_k": 0.731, "along_x_y_and_z_at_300_k_w_per_m_k": [0.706, 0.729, 0.759], "by_temperature_w_per_m_k": {"100 K": 0.454, "150 K": 0.578, "200 K": 0.654, "250 K": 0.701, "300 K": 0.731, "400 K": 0.766, "500 K": 0.784, "600 K": 0.795}}, "dielectric_response": {"method": "Perturbation theory in r²SCAN+rVV10 by our DFT code, on a shifted 2×2×2 mesh, with the ions' part from the harmonic modes at Γ. One soft mode can dominate that part in a cell.", "known_error": "These weren't themselves checked against measurements. In 356 oxide cells both constants were a median 2% above those of a method in VASP, whose static constant erred by about 25% against measured oxides. That one was 1.6 to 1.8 times too high for five of nine films with much La or Zr, and only 0.4 to 0.6 of the four highest measured constants, those of Nb₂O₅, SrTa₂O₆, LaLuO₃ and a bismuth borate.", "electronic_dielectric_constant": 4.71, "static_dielectric_constant": 26.3, "mean_born_charges_e": {"La": 4.0, "N": -3.48, "O": -2.73}}, "notes_on_the_results": {"remarks": ["1 of the 6 melts showed Bragg peaks at first, and ended amorphous only when cooled again, faster."]}, "run_times": ["r²SCAN+rVV10 relaxation, perturbation theory with a field and Allen–Feldman sums in our DFT code (99 atoms): 769 s on 16 vCPUs (AMD EPYC)."]}